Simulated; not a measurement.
{"formula": "CsNb4Br11", "space_group": "Pmma", "property": "point defect", "of": {"defect": "F on Br's site", "site": ["Br", "2f", 0.25, 0.5, 0.584]}, "method": {"name": "DD-RSH-CAM supercell at one k-point, with the atoms held where r²SCAN+rVV10 left them after a search in PBEsol, and corrected for its size", "program": "VASP 6.6.1, with our DFT code for the band gap and the permittivities, and pydefect 0.10.1 for the correction"}, "notes": ["VASP then ran DD-RSH-CAM on one of the defect's structures and on the perfect cell, with the atoms held. Those are the states that were stable in r²SCAN or might become so, and the hybrid hasn't tested any other charge. The valence-band top is the perfect cell's highest level, moved by r²SCAN's step from its k-point to the true top, and the gap of 1.6 eV is DD-RSH-CAM's by our DFT code. DD-RSH-CAM's share of exact exchange falls from 100% at short range to 17% at long range, which is the inverse of the crystal's electronic permittivity, and is half way between at 0.4 Å. Where a band edge is made of d levels whose shell isn't full, DD-RSH-CAM's gap can be far too wide: by 1 to 3 eV in the monoxides from MnO to NiO (Liu et al., 2020, J. Phys.: Condens. Matter 32, 015502). In our tests it is 0.7 eV too wide in TiO₂, whose shell is empty, and in LiCoO₂, whose cobalt has no moment, it is 6.5 eV where HSE06 gives 4.2.", "An electron that might trap itself beside it wasn't sought. Only the nearest neighbours are listed, so longer bonds may be left out."], "caution": "Some of these results are doubtful; see the notes after them.", "values": {"host_band_gap_eV": 1.64, "stable_charges": [0], "transition_levels": []}, "structure": {"cell": {"a": 16.961, "b": 7.289, "c": 7.014}, "sites": [["Cs", "2e", 0.25, 0, 0.4954], ["Nb", "4g", 0, 0.2934, 0], ["Nb", "4j", 0.1388, 0.5, 0.8787], ["Br", "2f", 0.25, 0.5, 0.584], ["Br", "4i", 0.0849, 0, 0.1379], ["Br", "4j", 0.0873, 0.5, 0.2224], ["Br", "4k", 0.25, 0.2623, 0.0137], ["Br", "8l", 0.0778, 0.245, 0.6777]], "relaxed_in": "r²SCAN+rVV10", "starting_structure": "a measured one from the Crystallography Open Database"}, "ground_state": {"method": "r²SCAN+rVV10", "program": "our DFT code", "energy_above_hull_meV_per_atom": 0, "magnetic_order": "none"}, "notes_on_the_results": {"notes": ["Those differ slightly, which adds to the error of any difference between the runs, and can by itself fail a check.", "Charges from +2 to −2 were calculated, in a supercell of 64 atoms whose images lie 10.1 Å apart. There, at one mean-value k-point, away from Γ, VASP relaxed 17 defect structures with PBEsol, and then, with r²SCAN+rVV10, the best at each charge that the defect held. A relaxation stops, often at its first step in the second functional, once it is predicted to gain under 4 meV more in the first or 8 meV in the second, and that gain is counted. One that runs out of steps may have up to 50 meV left. The size correction (after Kumagai and Oba) uses a static permittivity of 6.5 to 9.9 by axis, from our DFT code's perturbation theory with r²SCAN. That functional gives this crystal a direct gap of only 0.51 eV, so the permittivity is a rough one, from a coarse k-mesh that avoids the points of high symmetry. Of three sites it is on the one that is lowest at a charge of 0, by 0.13 and 0.32 eV in PBEsol. Its other charges were started only there, and on another site its levels may differ. Of the five sites that Br has, only three were calculated.", "The defect is neutral at every Fermi level, with no level found in the gap. No positive state was found to be stable in the gap. No negative state was found to be stable in the gap.", "Counting from the valence-band top, the study from r²SCAN+rVV10's energies, in HSE06's gap of 1.1 eV, has no level in the gap.", "At a charge of 0, it has 2 Nb at 2.26 Å, where Br had 2 Nb at 2.80 Å, and lies 0.8 Å off the site.", "The remaining notes are on the crystal's structure and ground state.", "In r²SCAN+rVV10, a gap as narrow as this crystal's is often half the real one, or less."], "on_the_method": {"known_error": "This sort of defect wasn't checked systematically, but donors' levels deeper than 0.1 eV were 0.4 eV from measured ones on average, and anion vacancies' 0.2 eV."}}, "run_times": {"this_property": ["Our DFT code, r²SCAN DFPT permittivity and Born charges with their ground state (32 atoms, 60 k-points, further k-points of its own for the field's response): 4.7 min on 16 vCPUs (Intel Xeon).", "Our DFT code, RPA@r²SCAN dielectric matrix at one q-point with its ground state (32 atoms, 2 k-points, 3,617 empty bands, 100 eV screening cutoff): 12 min on 16 vCPUs (Intel Xeon).", "Our DFT code, DD-RSH-CAM single point (32 atoms, 12 k-points): 5.8 min on 32 vCPUs (Intel Xeon).", "Our DFT code, DD-RSH-CAM's screened stand-in single point with band energies (32 atoms, 12 k-points, bands at 2 k-points): 8.3 min on 32 vCPUs (Intel Xeon).", "Our DFT code, r²SCAN single point (32 atoms, 12 k-points): 16 s on 4 vCPUs (AMD EPYC).", "Our DFT code, r²SCAN single point (32 atoms, 60 k-points): 17 s on 16 vCPUs (AMD EPYC).", "Our DFT code, r²SCAN single point with band energies, 3 runs (32 atoms): from 9 s (24 k-points, bands at 4 k-points) to 27 s (36 k-points, bands at 39 k-points) on 16 vCPUs (AMD EPYC), summing to 58 s.", "Our DFT code, HSE06 single point with band energies (32 atoms, 12 k-points, bands at 2 k-points): 3.6 min on 32 vCPUs (AMD EPYC).", "Our DFT code, r²SCAN DFPT permittivity and Born charges with their ground state (32 atoms, 12 k-points): 12 min on 16 vCPUs (Intel Xeon).", "Our DFT code, r²SCAN DFPT Γ-point phonons with their ground state (32 atoms, 12 k-points): 86 min on 16 vCPUs (AMD EPYC).", "pydefect, finite-size charge corrections, 12 runs: 2 to 3 s each on 4 vCPUs, summing to 28 s.", "Its runs, timed or not, include those on the perfect crystal, and the semilocal search for the defect's structures."]}}